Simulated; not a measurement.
{"formula": "HfFeRhIn", "space_group": "F-43m", "property": "magnetic ground state among collinear orders", "method": {"name": "r²SCAN", "program": "dft", "known_error": "On metals of V to Ni other than oxides and halides in our tests, it told rightly whether a magnet has a net moment or is an antiferromagnet in 82 of 96, made strong magnets' net moments 14% too large on average, and gave moments to 13 of 22 that have no magnetic order. Its competing phases and elements may have used any of our builds. Put on one zero, their energies agreed within 0.13 meV per atom in nine of ten, but about one magnetic run in fifty ended in another state."}, "notes": ["The moments are spins alone, and a site's is that within a sphere whose radius is about 0.4 of its atom's shortest bond.", "The values with spin–orbit coupling rest on a further run, with no atom moved and the spins started along c. All the others leave it out.", "r²SCAN puts the magnetic metals Cr, Fe and Co too low in energy beside many of their compounds, so one that has been made can seem unstable, most of all where that element is among its competing phases.", "Plain r²SCAN's moments in the antiferromagnetic metals that we tested were about right where the measured ones are large, but 1 to 2 μB too high where those are about 2 μB or less. Plain r²SCAN also gives moments, small or large, to many metals that have no magnetic order."], "caution": "Some of these results are doubtful; see the notes after them.", "values": {"magnetic_order": "antiferromagnetic", "kind_of_order_is_decided_in_this_method": true, "net_moment_μB_per_formula_unit": 0.0, "site_moments_μB": {"Hf": [0.05, -0.05], "Fe": [2.57, -2.57], "Rh": [0.15, -0.15]}, "with_spin_orbit": {"sizes_of_spin_moments_μB": {"Fe": 2.57, "Rh": 0.16}}, "without_it_on_the_same_k_points": {"sizes_of_spin_moments_μB": {"Fe": 2.57, "Rh": 0.16}}, "list_of_orders_from_another_structure_or_filling": [{"order": "the ground state's order (spins opposed in 2/3 of the Fe–Fe pairs at 4.47 Å and none at 6.33 Å)", "energy_meV_per_magnetic_atom": -141}, {"order": "spins opposed in 2/3 of the Fe–Fe pairs at 4.47 Å and 1/3 at 6.33 Å", "energy_meV_per_magnetic_atom": -125}, {"order": "spins opposed in half of the Fe–Fe pairs at 4.47 Å and all at 6.33 Å (1.6 μB on Fe)", "energy_meV_per_magnetic_atom": -108}, {"order": "spins opposed in half of the Fe–Fe pairs at 4.47 Å and 2/3 at 6.33 Å (1.7 μB on Fe)", "energy_meV_per_magnetic_atom": -105}, {"order": "parallel spins on Fe (0.6 μB on Fe)", "energy_meV_per_magnetic_atom": 0}]}, "structure": {"cell": {"a": 6.41}, "sites": [["Hf", "4a", 0, 0, 0], ["Fe", "4c", 0.25, 0.25, 0.25], ["Rh", "4d", 0.75, 0.75, 0.75], ["In", "4b", 0.5, 0.5, 0.5]], "relaxed_in": "r²SCAN", "starting_structure": "a calculated one from the Open Quantum Materials Database"}, "ground_state": {"method": "r²SCAN", "program": "dft", "energy_above_hull_meV_per_atom": 112}, "notes_on_the_results": {"notes": ["By their coarse meshes of k-points, the list's energies can be several meV off.", "The runs in the list of orders had another structure, spin state or filling of the orbitals than the ground state, so their energies don't measure the coupling of its spins.", "Spins are opposed in 2/3 of the Fe–Fe pairs at 4.53 Å and in none at 6.41 Å. The spins form alternating (100) layers, 3.2 Å apart.", "This is the lowest state found from ten collinear starts. The list's distances and energies, per Fe, are from rougher runs with fewer k-points, on the structure to which parallel spins first relaxed. With the two compared states relaxed and with the full k-points, this state lies 130 meV per Fe below parallel spins. The list leaves out further states, from −82 up.", "Parallel spins end 72 meV per Fe lower from a later start than from their first one, which may come from another structure, other moments or another filling of the orbitals.", "In its magnetic order, a distortion strains the crystal by up to 1.3% and shifts atoms by up to 0.01 Å, which is averaged out in the structure that is given.", "The search for the ground state has two passes, and its times and messages cover both. That descent is used where it ends clearly lower. The competing phases had no such descent, so a magnetic one may have a lower state too, which would raise the crystal against it. Other runs, those with parallel spins too, may have ended in higher fillings of the orbitals with no warning, so the differences between the magnetic orders can be off either way.", "The filling of the orbitals can lower the symmetry, and so split sites and k-points that would be equivalent. The space group, polarity and names of k-points here are those of the structure with any slight distortion averaged out. To within 0.01 Å, the relaxed atoms themselves have the space group Imm2."]}}